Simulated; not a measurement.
{"formula": "YNb2Si2", "space_group": "I4/mmm", "property": "plasma frequency and Fermi velocity", "method": {"name": "r²SCAN", "program": "The DFT code and BoltzTraP2 26.3.1", "known_error": "In our tests on 28 metals, its plasma frequencies missed the measured ones by 13% in the median and were mostly too high, most of all in the magnets Fe and FeSn, at 1.7 and 2.6 times the measured."}, "notes": ["BoltzTraP2 interpolated the bands from 187 irreducible k-points. The sums over the Fermi surface are at 300 K, without spin–orbit coupling. The plasma frequency is Drude's, unscreened. All electrons are taken to have one mean free path λ, which isn't calculated. Correlations that make electrons heavier are left out."], "structure": {"cell": {"a": 4.02, "c": 11.657}, "sites": [["Y", "2a", 0, 0, 0], ["Nb", "4d", 0, 0.5, 0.25], ["Si", "4e", 0, 0, 0.398]], "relaxed_in": "r²SCAN", "starting_structure": "a calculated one from the Open Quantum Materials Database"}, "values": {"plasma_frequency_eV": 4.02, "rms_fermi_velocity_1e5_m_per_s": 6.01, "resistivity_times_mean_free_path_1e-16_ohm_m2": 19.6, "lowest_plasma_frequency_eV": 2.63, "highest_plasma_frequency_eV": 4.56, "resistivity_times_mean_free_path_along_best_axis_1e-16_ohm_m2": 16.3, "resistivity_times_mean_free_path_along_worst_axis_1e-16_ohm_m2": 33.0}, "ground_state": {"method": "r²SCAN", "program": "dft", "energy_above_hull_meV_per_atom": 61, "magnetic_order": "none"}, "notes_on_the_results": {"notes": ["The plasma frequency is 4.56 eV in the ab plane and 2.63 along c, with a root mean square of 4.02. On their own k-mesh, these sums have 0.32 states per eV and atom at the Fermi level.", "The resistivity times λ is 16.3 × 10⁻¹⁶ Ω m² in the ab plane and 33.0 along c, with a harmonic mean of 19.6."]}, "run_times": {"this_property": ["r²SCAN single point with band energies, 3 runs (5 atoms, 512 k-points): from 9 s (bands at 87 k-points) to 16 s (bands at 320 k-points) on 4 vCPUs (AMD EPYC), summing to 36 s.", "BoltzTraP2, band interpolation and Boltzmann transport, 2 runs (5 atoms, 4 bands): 6 s (187 irreducible k-points) and 7 s (87 irreducible k-points) on 4 vCPUs (AMD EPYC).", "Together these used 3.3 vCPU-minutes."]}}